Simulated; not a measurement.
{"formula": "Sr5ZrTi4O15", "space_group": "P4/mmm", "property": "electric field gradients and quadrupole couplings", "method": {"name": "r²SCAN", "program": "dft", "known_error": "In our tests on 74 crystals, 83 quadrupole couplings of various elements lay typically 10% from the measured ones, and within 25% four times in five, though small ones can be far off."}, "notes": ["The gradients are for atoms at rest. Vzz is the tensor's principal value of largest size. A coupling is the size of eQVzz/h, for the isotope's tabulated quadrupole moment Q (Stone, IAEA, INDC(NDS)-0833, 2021). A site's number counts its element's sites in the structure's order.", "The remaining notes are on the crystal's structure and ground state.", "The gap in r²SCAN is typically 20 to 30% too narrow, by our tests."], "caution": "The crystal's structure or ground state is in some doubt; see the notes after the results.", "structure": {"cell": {"a": 3.969, "c": 19.724}, "sites": [["Sr", "1a", 0, 0, 0], ["Sr", "2g", 0, 0, 0.1958], ["Sr", "2g", 0, 0, 0.3911], ["Zr", "1d", 0.5, 0.5, 0.5], ["Ti", "2h", 0.5, 0.5, 0.0982], ["Ti", "2h", 0.5, 0.5, 0.2949], ["O", "1c", 0.5, 0.5, 0], ["O", "2e", 0, 0.5, 0.5], ["O", "2h", 0.5, 0.5, 0.1962], ["O", "2h", 0.5, 0.5, 0.3923], ["O", "4i", 0, 0.5, 0.0981], ["O", "4i", 0, 0.5, 0.2947]], "relaxed_in": "r²SCAN", "starting_structure": "a calculated one from the Materials Project"}, "values": {"sites": {"Sr1": {"Vzz_1e21_V_per_m2": -0.21, "asymmetry": 0.0, "isotope": "87Sr", "quadrupole_coupling_size_MHz": 1.58, "highest_NQR_line_MHz": 0.263}, "Sr2": {"Vzz_1e21_V_per_m2": -0.106, "asymmetry": 0.0, "isotope": "87Sr", "quadrupole_coupling_size_MHz": 0.785, "highest_NQR_line_MHz": 0.131}, "Sr3": {"Vzz_1e21_V_per_m2": 0.3, "asymmetry": 0.0, "isotope": "87Sr", "quadrupole_coupling_size_MHz": 2.24, "highest_NQR_line_MHz": 0.374}, "Zr": {"Vzz_1e21_V_per_m2": 17.0, "asymmetry": 0.0, "isotope": "91Zr", "quadrupole_coupling_size_MHz": 72.5, "highest_NQR_line_MHz": 21.7}, "Ti1": {"Vzz_1e21_V_per_m2": -2.6, "asymmetry": 0.0, "Vzz_axis": "along c (towards a neighbouring O)", "isotope": "49Ti", "quadrupole_coupling_size_MHz": 15.5, "highest_NQR_line_MHz": 3.32}, "Ti2": {"Vzz_1e21_V_per_m2": -3.1, "asymmetry": 0.0, "Vzz_axis": "along c (towards a neighbouring O)", "isotope": "49Ti", "quadrupole_coupling_size_MHz": 18.5, "highest_NQR_line_MHz": 3.97}, "O1": {"Vzz_1e21_V_per_m2": 1.1, "asymmetry": 0.0, "isotope": "17O", "quadrupole_coupling_size_MHz": 0.684, "highest_NQR_line_MHz": 0.205}, "O2": {"Vzz_1e21_V_per_m2": -4.25, "asymmetry": 0.64, "isotope": "17O", "quadrupole_coupling_size_MHz": 2.63, "highest_NQR_line_MHz": 0.739}, "O3": {"Vzz_1e21_V_per_m2": 1.0, "asymmetry": 0.0, "isotope": "17O", "quadrupole_coupling_size_MHz": 0.62, "highest_NQR_line_MHz": 0.186}, "O4": {"Vzz_1e21_V_per_m2": 0.153, "asymmetry": 0.0, "isotope": "17O", "quadrupole_coupling_size_MHz": 0.095, "highest_NQR_line_MHz": 0.028}, "O5": {"Vzz_1e21_V_per_m2": 2.17, "asymmetry": 0.42, "isotope": "17O", "quadrupole_coupling_size_MHz": 1.34, "highest_NQR_line_MHz": 0.391}, "O6": {"Vzz_1e21_V_per_m2": 2.11, "asymmetry": 0.58, "isotope": "17O", "quadrupole_coupling_size_MHz": 1.31, "highest_NQR_line_MHz": 0.371}}}, "ground_state": {"method": "r²SCAN", "program": "dft", "energy_above_hull_meV_per_atom": 29, "magnetic_order": "none"}, "notes_on_the_results": {"notes": ["The remaining notes are on the crystal's structure and ground state.", "Another structure of this formula, one from the Materials Project in space group R-3m, lies 14 meV per atom below the crystal."]}, "run_times": {"this_property": ["r²SCAN single point with electric field gradients (25 atoms, 128 k-points): 17 s on 4 vCPUs (AMD EPYC)."]}}